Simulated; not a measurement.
{"formula": "BaZnGa", "space_group": "P-6m2", "property": "plasma frequency and Fermi velocity", "method": {"name": "r²SCAN", "program": "The DFT code and BoltzTraP2 26.3.1", "known_error": "In our tests on 28 metals, its plasma frequencies missed the measured ones by 13% in the median and were mostly too high, most of all in the magnets Fe and FeSn, at 1.7 and 2.6 times the measured."}, "notes": ["BoltzTraP2 interpolated the bands from 189 irreducible k-points. The sums over the Fermi surface are at 300 K, without spin–orbit coupling. The plasma frequency is Drude's, unscreened. All electrons are taken to have one mean free path λ, which isn't calculated. Correlations that make electrons heavier are left out.", "These are the figures of the magnetic order that is given, and can change much with that order."], "caution": "The crystal's structure or ground state is in some doubt; see the notes after the results.", "values": {"plasma_frequency_eV": 4.29, "rms_fermi_velocity_1e5_m_per_s": 5.34, "resistivity_times_mean_free_path_1e-16_ohm_m2": 16.3, "lowest_plasma_frequency_eV": 1.98, "highest_plasma_frequency_eV": 5.07, "resistivity_times_mean_free_path_along_best_axis_1e-16_ohm_m2": 12.3, "resistivity_times_mean_free_path_along_worst_axis_1e-16_ohm_m2": 49.1, "spin_polarisation_of_current_percent": -11}, "structure": {"cell": {"a": 4.399, "c": 5.129}, "sites": [["Ba", "1a", 0, 0, 0], ["Zn", "1d", "1/3", "2/3", 0.5], ["Ga", "1f", "2/3", "1/3", 0.5]], "relaxed_in": "r²SCAN", "starting_structure": "a calculated one from the Alexandria database"}, "ground_state": {"method": "r²SCAN", "program": "dft", "energy_above_hull_meV_per_atom": 46, "magnetic_order": "ferromagnetic", "kind_of_order_is_decided_in_this_method": false}, "notes_on_the_results": {"notes": ["The plasma frequency is 5.07 eV in the ab plane and 1.98 along c, with a root mean square of 4.29.", "The resistivity times λ is 12.3 × 10⁻¹⁶ Ω m² in the ab plane and 49.1 along c, with a harmonic mean of 16.3.", "The mean plasma frequency is 2.87 eV for the majority spin and 3.20 eV for the minority spin, which add in squares. In these sums the two spins have 0.20 and 0.51 states per eV and atom, with root-mean-square velocities of 6.75 and 4.68 × 10⁵ m/s. With one relaxation time, the current's spin polarisation is 11%, in favour of the minority spin.", "The remaining notes are on the crystal's structure and ground state.", "The magnetic order is undecided, since no order with opposed spins was tried. DFT often gives a metal weak moments that the real one lacks, so this one's may not be real."]}, "run_times": {"this_property": ["r²SCAN single point with band energies, 2 runs (3 atoms, 2,925 k-points, spin-polarised): 56 s (bands at 80 k-points) and 61 s (bands at 189 k-points) on 4 vCPUs (Intel Xeon).", "r²SCAN single point with band energies (3 atoms, 2,925 k-points, bands at 320 k-points, spin-polarised): 10 s on 16 vCPUs (AMD EPYC).", "BoltzTraP2, band interpolation and Boltzmann transport, 2 runs (3 atoms, 8 bands): 15 s (80 irreducible k-points) and 16 s (189 irreducible k-points) on 4 vCPUs (AMD EPYC).", "Together these used 13 vCPU-minutes."]}}